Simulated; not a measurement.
{"material": "amorphous Zr₆₈Ta₂₂Al₁₀ oxide", "family": "amorphous high-κ oxides", "design": {"base": "Zr", "second": "Al", "second_percent": 10, "third": "Ta", "third_percent": 22, "fourth": null, "fourth_percent": 0, "nitrogen": 0}, "nominal_atomic_percent": {"Al": 3.27, "O": 67.32, "Ta": 7.19, "Zr": 22.22}, "method": "One cell of this glass, which learned potentials quenched from the melt and DFT then relaxed. One cell's values scatter about the glass's. Springs kept the hot anions from pairing. So fast a quench leaves more disorder than a real glass has, and the composition may really crystallise or unmix. VASP then calculated the cells in r²SCAN+rVV10 at one k-point, without spin. A cell counts as relaxed if no force is over 0.15 eV/Å. A learned potential proposes how the ions follow a strain or a field, and directions in which it slides are pinned. That can leave one cell's modulus a fifth too high. The moduli are Voigt's averages, an upper bound. Neighbours are counted within 1.32 times the cation's usual distance to its three nearest anions, and their means are over the cations. The mean bond length averages each kind of bond's median. The formation energy is from the elements' crystals and molecules, whose runs had their own cutoff and k-meshes, with no correction. The electrons' responses are plain r²SCAN's. The spectrum is of independent electrons on a finer mesh, with the empty bands raised by HSE06's shift. Tauc's line is fitted where α is 30,000 to 200,000 per cm, and no gap is given where it ends well below the cells' lowest transitions. The index is at 633 nm, from ε∞ in a finite field, with that spectrum's dispersion.", "check_against_measurements": {"summary": "Against measurements on dense films and bulk glasses of oxides and oxynitrides, this method's mean error, and its root-mean-square error in a change, were: density 1% low and 5% (45 cases); Young's modulus 18% low and 21% (29 cases); index 1% high and 3% (34 cases); dielectric constant κ 3% low and 37% (76 cases); Tauc gap 13% low and 23% (31 cases, and 1 with no value). Over amorphous materials of all sorts, they were 1% high and 2% for 50 bond lengths, and 1% high and 13% for 53 coordination numbers. No formation energy or thermal conductivity was compared.", "properties": {"density": {"bar": "met", "least_change_taken_as_resolved": "12%"}, "Young's modulus": {"bar": "missed, with an error in a change of 21% (23% among films), against a bar of 11% and 64% for predicting no change", "least_change_taken_as_resolved": "26%"}, "refractive index": {"bar": "missed, with an error in a change of 4.1% among films, against a bar of 3.5% and 19% for predicting no change", "least_change_taken_as_resolved": "7%"}, "dielectric constant κ": {"bar": "missed, with an error in a change of 37% (45% among films), against a bar of 15% and 90% for predicting no change", "least_change_taken_as_resolved": "57%"}, "Tauc gap": {"bar": "missed, with an error in a change of 23%, against a bar of 9% and 39% for predicting no change", "least_change_taken_as_resolved": "26%"}, "mean bond length": {"bar": "missed, with an error in a change of 2.7% among films, against a bar of 2% and 22% for predicting no change", "least_change_taken_as_resolved": "4%"}, "mean coordination number": {"bar": "missed, with an error in a change of 13% (15% among films), against a bar of 10% and 69% for predicting no change", "least_change_taken_as_resolved": "17%"}}}, "known_limit": "In the comparison with measurements, five of nine films with much La or Zr had a calculated κ of 1.6 to 1.8 times the measured one, though two of LaLuO₃ had a third too little. So a rise in κ that comes from adding either may not be real.", "atoms_in_the_cell": {"Al": 3, "O": 66, "Ta": 7, "Zr": 22}, "density_g_per_cm3": 6.171, "youngs_modulus_gpa": 141.624, "mean_coordination": 6.312, "mean_bond_length_angstrom": 2.084, "formation_energy_ev_per_atom": -3.458, "static_dielectric_constant": 22.044, "refractive_index": 2.182, "tauc_gap_ev": 4.875, "bulk_modulus_gpa": 127.206, "shear_modulus_gpa": 53.872, "electronic_dielectric_constant": 4.59, "hse06_gap_between_levels_at_gamma_ev": 4.824, "failures": [], "structure_from_the_learned_potential": {"cubic_cell_side_angstrom": 10.621, "positions_angstrom": {"Al": [[4.749, 6.993, 5.897], [10.026, 8.905, 4.336], [1.604, 2.113, 1.171]], "O": [[5.709, 8.252, 2.473], [4.673, 6.39, 0.585], [5.35, 8.305, 6.966], [1.281, 6.518, 6.803], [0.047, 1.424, 7.485], [3.777, 5.677, 6.757], [0.653, 2.888, 5.227], [7.564, 9.687, 8.169], [0.155, 8.538, 0.863], [10.541, 1.493, 0.658], [5.587, 3.602, 6.519], [5.278, 0.323, 7.033], [3.051, 8.626, 9.854], [8.997, 6.106, 10.155], [8.598, 0.205, 6.063], [3.485, 7.418, 4.699], [3.147, 2.486, 4.521], [7.405, 10.574, 2.708], [8.707, 0.782, 9.454], [10.152, 4.95, 5.866], [1.026, 8.164, 3.878], [0.761, 2.901, 2.665], [8.31, 5.422, 3.991], [10.101, 0.117, 3.904], [7.904, 9.068, 0.388], [0.15, 9.05, 6.083], [1.961, 0.362, 5.532], [4.364, 3.105, 9.66], [8.748, 7.829, 5.248], [8.119, 5.92, 7.211], [4.763, 10.223, 1.34], [3.314, 5.353, 9.187], [1.352, 5.294, 4.153], [8.948, 8.194, 2.954], [1.797, 0.452, 2.174], [6.023, 5.086, 8.757], [0.724, 3.87, 7.742], [2.823, 8.595, 7.266], [4.075, 10.169, 4.556], [3.239, 2.822, 1.64], [1.925, 5.633, 1.23], [7.58, 3.775, 0.177], [3.021, 3.058, 7.178], [9.731, 8.206, 8.302], [6.544, 8.87, 4.53], [1.632, 3.402, 10.407], [6.379, 0.809, 4.82], [8.587, 2.66, 2.328], [2.634, 1.041, 10.535], [5.162, 1.503, 2.697], [7.342, 6.448, 1.927], [9.675, 3.485, 9.748], [5.44, 3.778, 1.421], [6.401, 3.762, 3.884], [9.9, 5.238, 1.869], [0.763, 10.411, 9.254], [5.289, 0.478, 9.534], [3.016, 0.599, 7.891], [6.991, 1.274, 0.495], [3.846, 5.254, 2.932], [8.224, 3.405, 7.446], [2.906, 8.307, 1.736], [8.768, 2.998, 5.0], [0.805, 6.458, 9.488], [6.187, 6.288, 5.086], [5.628, 8.698, 9.842]], "Ta": [[5.575, 10.253, 3.225], [7.373, 7.272, 3.726], [4.54, 4.193, 8.047], [8.832, 2.146, 0.282], [9.963, 3.018, 6.734], [4.643, 8.204, 0.846], [7.054, 10.314, 9.914]], "Zr": [[4.796, 1.621, 0.613], [4.494, 3.384, 3.326], [2.403, 6.681, 2.988], [0.288, 4.983, 0.07], [1.7, 1.76, 8.814], [9.045, 7.603, 0.959], [8.253, 1.14, 4.028], [3.61, 4.627, 0.558], [3.764, 1.257, 6.056], [7.983, 4.826, 9.025], [7.291, 4.493, 5.711], [9.757, 10.125, 7.861], [1.228, 1.288, 3.879], [2.219, 8.947, 5.389], [2.352, 6.982, 8.522], [4.352, 9.577, 8.347], [6.778, 9.891, 6.255], [9.819, 6.998, 6.764], [1.792, 4.654, 6.105], [7.318, 4.385, 2.093], [1.627, 9.756, 0.46], [10.218, 4.293, 3.711]]}}, "structure_relaxed_by_dft": {"cubic_cell_side_angstrom": 10.587, "positions_angstrom": {"Al": [[4.729, 6.981, 5.875], [9.975, 8.899, 4.323], [1.609, 2.104, 1.175]], "O": [[5.701, 8.207, 2.473], [4.675, 6.352, 0.575], [5.338, 8.26, 6.964], [1.286, 6.515, 6.746], [0.063, 1.422, 7.47], [3.76, 5.67, 6.735], [0.622, 2.874, 5.205], [7.574, 9.644, 8.144], [0.173, 8.488, 0.874], [10.543, 1.485, 0.621], [5.507, 3.55, 6.448], [5.286, 0.308, 7.011], [3.064, 8.574, 9.827], [8.975, 6.086, 10.113], [8.582, 0.243, 6.03], [3.47, 7.41, 4.682], [3.122, 2.527, 4.537], [7.385, 10.508, 2.721], [8.69, 0.783, 9.422], [10.115, 4.93, 5.851], [0.999, 8.138, 3.872], [0.761, 2.901, 2.643], [8.274, 5.422, 3.985], [10.066, 0.125, 3.879], [7.897, 9.031, 0.41], [0.139, 9.036, 6.069], [1.955, 0.38, 5.535], [4.358, 3.079, 9.622], [8.673, 7.863, 5.262], [8.096, 5.897, 7.176], [4.745, 10.174, 1.337], [3.307, 5.327, 9.156], [1.331, 5.273, 4.129], [8.908, 8.161, 2.96], [1.789, 0.441, 2.178], [6.003, 5.061, 8.695], [0.703, 3.871, 7.725], [2.805, 8.601, 7.244], [4.045, 10.147, 4.553], [3.228, 2.813, 1.654], [1.916, 5.624, 1.227], [7.557, 3.748, 0.16], [2.972, 3.048, 7.182], [9.724, 8.156, 8.289], [6.462, 8.827, 4.537], [1.647, 3.396, 10.374], [6.358, 0.808, 4.813], [8.581, 2.662, 2.314], [2.639, 1.038, 10.51], [5.137, 1.494, 2.695], [7.302, 6.422, 1.909], [9.652, 3.472, 9.696], [5.42, 3.762, 1.413], [6.404, 3.724, 3.855], [9.855, 5.259, 1.855], [0.778, 10.359, 9.217], [5.288, 0.471, 9.504], [3.037, 0.618, 7.885], [6.986, 1.257, 0.511], [3.835, 5.245, 2.937], [8.163, 3.378, 7.418], [2.897, 8.273, 1.725], [8.724, 3.009, 4.985], [0.816, 6.417, 9.435], [6.148, 6.251, 5.072], [5.632, 8.665, 9.81]], "Ta": [[5.546, 10.219, 3.223], [7.321, 7.259, 3.71], [4.504, 4.172, 8.017], [8.82, 2.131, 0.27], [9.914, 3.003, 6.721], [4.637, 8.166, 0.835], [7.045, 10.264, 9.892]], "Zr": [[4.784, 1.61, 0.607], [4.48, 3.383, 3.329], [2.382, 6.671, 2.983], [0.295, 4.967, 0.063], [1.704, 1.788, 8.788], [9.034, 7.552, 0.966], [8.223, 1.155, 4.016], [3.595, 4.606, 0.563], [3.77, 1.269, 6.056], [7.958, 4.817, 8.982], [7.231, 4.464, 5.685], [9.766, 10.079, 7.841], [1.231, 1.301, 3.88], [2.204, 8.932, 5.371], [2.358, 6.958, 8.467], [4.349, 9.548, 8.324], [6.786, 9.852, 6.24], [9.784, 6.979, 6.734], [1.775, 4.629, 6.061], [7.292, 4.375, 2.062], [1.633, 9.723, 0.465], [10.165, 4.283, 3.689]]}}, "run_times": ["melt and quench on the learned potential PET-MAD-S 1.6 (with VASP's single points, to correct its pressure), 6 runs (98 to 104 atoms): 6,258 to 6,857 s each on 4 vCPUs (AMD EPYC).", "r²SCAN+rVV10 relaxation in VASP, 6 runs (98 to 104 atoms): 348 to 903 s each on 16 vCPUs (AMD EPYC, Intel Xeon).", "r²SCAN response to a field in VASP, 4 runs (98 atoms): 909 to 2,154 s each on 16 vCPUs (AMD EPYC, Intel Xeon).", "r²SCAN+rVV10 force constants in VASP, 4 runs (98 atoms): 414 to 768 s each on 16 vCPUs (AMD EPYC).", "r²SCAN+rVV10 elastic constants in VASP, 5 runs (98 to 104 atoms): 974 to 1,705 s each on 16 vCPUs (AMD EPYC, Intel Xeon).", "HSE06 levels in VASP, 4 runs (98 atoms): 174 to 329 s each on 16 vCPUs (AMD EPYC, Intel Xeon).", "r²SCAN optical spectrum in VASP, 4 runs (98 atoms): 671 to 887 s each on 16 vCPUs (AMD EPYC, Intel Xeon).", "r²SCAN+rVV10 elastic constants in VASP, with no result: 906 s on 16 vCPUs (AMD EPYC)."]}